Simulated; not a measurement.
{"formula": "BaLa2ZnO5", "space_group": "I4/mcm", "property": "the electronic and static permittivities, Born charges and optical vibrations at Γ", "method": {"name": "the dielectric response, starting from the crystal as relaxed in revPBE+D3", "program": "our DFT code", "run_in": "revPBE+D3", "as_run": ["Our DFT code calculated the response to a field and the vibrations at Γ by perturbation theory in revPBE+D3, for the relaxed crystal. The k-mesh may be coarse for the vibrations. It wasn't refined further, since a small error in their forces would change the static permittivity by under 4%."], "by_quantity": ["birefringence: revPBE+D3, of the electrons alone, at long wavelengths; in size", "refractive index: revPBE+D3, of the electrons alone, at long wavelengths"], "in_general": "Perturbation theory gives the electronic permittivity and, except in most magnets, the Born charges. Where it can't take the ground state's functional, another stands in. Harmonic vibrations give the ions' part. Against measurements, r²SCAN's electronic permittivity was typically 5% off (HSE06's 2%), at worst 31% high or 66% low, and the top frequency 3%. Across 120 crystals, r²SCAN's static permittivity was typically 4% off below 20, and 21% above. Our DFT code gives the electrons' response and force constants. A repeat uses VASP. Our own scripts take slopes where runs give only forces or Berry phases, impose symmetry and sum rules, find the modes, and apply Gonze and Lee's formulas."}, "notes": ["Our DFT code calculated the response to a field and the vibrations at Γ by perturbation theory in revPBE+D3, for the relaxed crystal. The k-mesh may be coarse for the vibrations. It wasn't refined further, since a small error in their forces would change the static permittivity by under 4%."], "structure": {"cell": {"a": 6.884, "c": 11.611}, "sites": [["Ba", "4a", 0, 0, 0.25], ["La", "8h", 0.1746, 0.6746, 0], ["Zn", "4b", 0, 0.5, 0.25], ["O", "4c", 0, 0, 0], ["O", "16l", 0.1473, 0.6473, 0.3661]], "relaxed_in": "revPBE+D3", "starting_structure": "a measured one from the Crystallography Open Database"}, "values": {"electronic_permittivity": 4.8, "static_permittivity": 34.2, "refractive_index": 2.192, "birefringence": 0.028, "lowest_optical_vibration_at_Γ_in_cm⁻¹": 67, "highest_vibration_at_Γ_without_the_longitudinal_shift_in_cm⁻¹": 612, "highest_vibration_at_Γ_with_the_longitudinal_shift_in_cm⁻¹": 616}, "notes_on_the_results": {"notes": ["Electronic permittivity ε∞, with the ions held: 4.84 in the plane of a and b and 4.72 along c, with a mean of 4.80. Well below the gap and above the vibrations, the mean gives a refractive index of 2.192, and the birefringence is 0.028, with the lower index for a field along c.", "Born charges in e, as means over directions: Ba +2.75 (principal values +2.57, +2.57 and +3.11), La +4.16 (principal values +3.63, +4.23 and +4.61), Zn +2.01 (principal values +1.71, +1.71 and +2.61), O1 −2.75 (principal values −3.14, −3.14 and −1.98), O2 −2.58 (principal values −3.22, −2.28 and −2.24).", "Static permittivity, with the ions free and the cell held: 37.3 in the plane of a and b and 27.9 along c, with a mean of 34.2. Of the 29.4 that the ions add to the mean, 9.68 comes from the vibration at 128 cm⁻¹ (kinetic energy 46% La, 28% Zn and 24% O), 7.52 from that at 158 cm⁻¹ (60% O and 38% La) and 3.46 from that at 102 cm⁻¹ (70% Ba and 15% O). The lowest vibration that adds 0.1 or more is at 93 cm⁻¹ (69% Ba and 28% La), and adds 0.44. The polar vibrations' mean frequency, weighted by what each adds and taken over inverse squares, is 142 cm⁻¹.", "Optical vibrations at Γ, without the longitudinal shift, run from 67 to 612 cm⁻¹, and number 51. The lowest one's kinetic energy is 72% Ba and 27% La, and the highest one's 100% O. With the field that a long polar wave brings, the highest frequency in any direction is 616 cm⁻¹, and that vibration's kinetic energy is 88% O."]}, "run_times": {"this_calculation": ["Our DFT code, revPBE+D3 DFPT Γ-point phonons, permittivity and Born charges with their ground state (18 atoms, 32 k-points, 32-point k-mesh for the density and further k-points of its own for the field's response): 28 s on 16 vCPUs (Intel Xeon)."]}}